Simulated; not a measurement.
{"series": "Guests in place of Ti at 1.3 and 4.2 Å in γ-TiAl(110)", "what_changes": "the guest", "about": "These values are gathered from the members' own records, and the series may have further members that aren't given here. A pair of members is compared in the methods that have both. The methods disagree on it if two put it in opposite orders, each by more than any stated margin, and it's otherwise too close to tell if one is within that margin. Signs are counted likewise. A percentage is null where the mean size is within the margin. Agreement between methods doesn't show that they're right.", "quantities": [{"quantity": "the formation energy at the inner site, in eV", "methods_and_checks": ["Plane-wave PAW DFT in VASP 6.6.1, with its usual datasets at 450 eV. rev-vdW-DF2 made the structures, from the proposals of the learned potential PET-MAD. RPBE, BEEF-vdW and r²SCAN+rVV10 are single points on those, with all lengths scaled to each one's own lattice. The face is an ideal one, in a small cell with no other defect, and energies are electronic unless they say otherwise. The outer site is that element's outermost, and the inner one the deepest that was calculated on the same sublattice, each with its depth under the face's outermost atoms. B, C, N, O, P, S, the halogens, Ga, As, In and Sb are counted from their hydrides less H2, H from H2, Mn from its free atom, and the rest from their solids. Our check against measurements, mostly quoted ones, had only lone atoms in pure metals, with no halogen and only two on a lattice site. It added the interstitials' zero-point energies. For the deepest H's energy against the enthalpy of solution in the bulk, in 14 cases (H), rev-vdW-DF2 was off by a mean 0.11 eV (24% of their mean size), and by 21% in the changes between them, which met our mark. The first figure is 42% in RPBE, 52% in BEEF-vdW and 23% in r²SCAN+rVV10. For the face's state against the deepest, beside the enthalpy of segregation, in 15 cases (C, S, Si and H), rev-vdW-DF2 was off by a mean 0.29 eV (23% of their mean size), and by 56% in the changes between them, which missed our mark. The first figure is 25% in RPBE, 25% in BEEF-vdW and 30% in r²SCAN+rVV10. Those on a lattice site were off by 0.70 eV (50%) and 0.75 eV (79%), against measurements that we had marked beforehand as weak."], "members": [{"member": "B", "note": "The state at 1.3 Å isn't the lowest that was found. A structure with one of the film's atoms moved by over 1.5 Å lies 0.04 eV lower, in rev-vdW-DF2 on the structures' mesh, and such structures weren't sought for themselves."}, {"member": "C", "note": "At 1.3 Å the guest lies 1.9 Å off the site, beside or over the vacancy, rather than in it. At 4.2 Å the guest lies 1.8 Å off the site, beside or over the vacancy, rather than in it. The state at 1.3 Å isn't the lowest that was found. A structure with one of the film's atoms moved by over 1.5 Å lies 0.80 eV lower, in rev-vdW-DF2 on the structures' mesh, and such structures weren't sought for themselves.", "rev-vdW-DF2": 2.52, "RPBE": 2.9, "BEEF-vdW": 2.8, "r²SCAN+rVV10": 2.83}, {"member": "N", "note": "At 1.3 Å the guest lies 1.9 Å off the site, beside or over the vacancy, rather than in it. At 4.2 Å the guest lies 1.9 Å off the site, beside or over the vacancy, rather than in it."}, {"member": "O", "note": "At 1.3 Å the guest lies 1.9 Å off the site, beside or over the vacancy, rather than in it. At 4.2 Å the guest lies 1.9 Å off the site, beside or over the vacancy, rather than in it.", "rev-vdW-DF2": 0.02, "RPBE": 0.6, "BEEF-vdW": 0.4, "r²SCAN+rVV10": 0.2}, {"member": "F", "note": "At 1.3 Å the guest lies 2.2 Å off the site, beside or over the vacancy, rather than in it. At 4.2 Å the guest lies 1.1 Å off the site, beside or over the vacancy, rather than in it. The state at 1.3 Å isn't the lowest that was found. A structure with one of the film's atoms moved by over 1.5 Å lies 0.56 eV lower, in rev-vdW-DF2 on the structures' mesh, and such structures weren't sought for themselves.", "rev-vdW-DF2": 1.48, "RPBE": 1.85, "BEEF-vdW": 1.7, "r²SCAN+rVV10": 1.64}, {"member": "Mg"}, {"member": "Al", "RPBE": 0.09, "BEEF-vdW": 0.1}, {"member": "Si", "rev-vdW-DF2": 0.01, "RPBE": 0.04, "BEEF-vdW": 0.07, "r²SCAN+rVV10": 0.1}, {"member": "P", "RPBE": 0.0}, {"member": "S", "rev-vdW-DF2": -0.02}, {"member": "Cl", "rev-vdW-DF2": 1.98, "RPBE": 2.68, "BEEF-vdW": 2.45, "r²SCAN+rVV10": 2.43}, {"member": "Sc"}, {"member": "Ni"}, {"member": "Cu"}, {"member": "Zn"}, {"member": "Ga", "rev-vdW-DF2": -1.44, "RPBE": -1.09, "BEEF-vdW": -1.23, "r²SCAN+rVV10": -1.48}, {"member": "Ge"}, {"member": "As"}, {"member": "Br", "rev-vdW-DF2": 2.18, "RPBE": 2.89, "BEEF-vdW": 2.68, "r²SCAN+rVV10": 2.65}, {"member": "Zr", "rev-vdW-DF2": 0.09, "RPBE": 0.07}, {"member": "Mo", "r²SCAN+rVV10": 0.3}, {"member": "Ru", "rev-vdW-DF2": 0.04, "RPBE": -0.02, "BEEF-vdW": -0.04, "r²SCAN+rVV10": 0.01}, {"member": "Pd"}, {"member": "Ag", "rev-vdW-DF2": 0.8}, {"member": "In", "rev-vdW-DF2": -1.16, "RPBE": -0.71, "BEEF-vdW": -0.9, "r²SCAN+rVV10": -1.15}, {"member": "Sn", "r²SCAN+rVV10": 0.9}, {"member": "Sb", "RPBE": 0.01}, {"member": "I", "note": "At 1.3 Å the guest lies 1.9 Å off the site, beside or over the vacancy, rather than in it. The state at 1.3 Å isn't the lowest that was found. A structure with the guest over 2.4 Å from the site lies 0.28 eV lower, in rev-vdW-DF2 on the structures' mesh, and such structures weren't sought for themselves.", "rev-vdW-DF2": 2.64, "RPBE": 3.33, "BEEF-vdW": 3.11, "r²SCAN+rVV10": 3.09}, {"member": "Hf"}, {"member": "Ta"}, {"member": "W"}, {"member": "Ir"}, {"member": "Pt"}]}, {"quantity": "the energy at the outer site over that at the inner, in eV", "methods_and_checks": ["Plane-wave PAW DFT in VASP 6.6.1, with its usual datasets at 450 eV. rev-vdW-DF2 made the structures, from the proposals of the learned potential PET-MAD. RPBE, BEEF-vdW and r²SCAN+rVV10 are single points on those, with all lengths scaled to each one's own lattice. The face is an ideal one, in a small cell with no other defect, and energies are electronic unless they say otherwise. The outer site is that element's outermost, and the inner one the deepest that was calculated on the same sublattice, each with its depth under the face's outermost atoms. B, C, N, O, P, S, the halogens, Ga, As, In and Sb are counted from their hydrides less H2, H from H2, Mn from its free atom, and the rest from their solids. Our check against measurements, mostly quoted ones, had only lone atoms in pure metals, with no halogen and only two on a lattice site. It added the interstitials' zero-point energies. For the deepest H's energy against the enthalpy of solution in the bulk, in 14 cases (H), rev-vdW-DF2 was off by a mean 0.11 eV (24% of their mean size), and by 21% in the changes between them, which met our mark. The first figure is 42% in RPBE, 52% in BEEF-vdW and 23% in r²SCAN+rVV10. For the face's state against the deepest, beside the enthalpy of segregation, in 15 cases (C, S, Si and H), rev-vdW-DF2 was off by a mean 0.29 eV (23% of their mean size), and by 56% in the changes between them, which missed our mark. The first figure is 25% in RPBE, 25% in BEEF-vdW and 30% in r²SCAN+rVV10. Those on a lattice site were off by 0.70 eV (50%) and 0.75 eV (79%), against measurements that we had marked beforehand as weak."], "members": [{"member": "B", "note": "The state at 1.3 Å isn't the lowest that was found. A structure with one of the film's atoms moved by over 1.5 Å lies 0.04 eV lower, in rev-vdW-DF2 on the structures' mesh, and such structures weren't sought for themselves.", "RPBE": 0.18, "BEEF-vdW": 0.14}, {"member": "C", "note": "At 1.3 Å the guest lies 1.9 Å off the site, beside or over the vacancy, rather than in it. At 4.2 Å the guest lies 1.8 Å off the site, beside or over the vacancy, rather than in it. The state at 1.3 Å isn't the lowest that was found. A structure with one of the film's atoms moved by over 1.5 Å lies 0.80 eV lower, in rev-vdW-DF2 on the structures' mesh, and such structures weren't sought for themselves.", "BEEF-vdW": 0.18, "r²SCAN+rVV10": 0.33}, {"member": "N", "note": "At 1.3 Å the guest lies 1.9 Å off the site, beside or over the vacancy, rather than in it. At 4.2 Å the guest lies 1.9 Å off the site, beside or over the vacancy, rather than in it.", "rev-vdW-DF2": 0.15}, {"member": "O", "note": "At 1.3 Å the guest lies 1.9 Å off the site, beside or over the vacancy, rather than in it. At 4.2 Å the guest lies 1.9 Å off the site, beside or over the vacancy, rather than in it.", "RPBE": -0.64, "BEEF-vdW": -0.73}, {"member": "F", "note": "At 1.3 Å the guest lies 2.2 Å off the site, beside or over the vacancy, rather than in it. At 4.2 Å the guest lies 1.1 Å off the site, beside or over the vacancy, rather than in it. The state at 1.3 Å isn't the lowest that was found. A structure with one of the film's atoms moved by over 1.5 Å lies 0.56 eV lower, in rev-vdW-DF2 on the structures' mesh, and such structures weren't sought for themselves.", "rev-vdW-DF2": -1.36, "RPBE": -1.36, "BEEF-vdW": -1.45, "r²SCAN+rVV10": -1.31}, {"member": "Mg", "rev-vdW-DF2": -0.18, "RPBE": -0.13, "BEEF-vdW": -0.15, "r²SCAN+rVV10": -0.09}, {"member": "Al", "r²SCAN+rVV10": -0.15}, {"member": "Si", "BEEF-vdW": -0.2}, {"member": "P", "rev-vdW-DF2": -0.24, "RPBE": -0.18, "BEEF-vdW": -0.24, "r²SCAN+rVV10": -0.18}, {"member": "S", "RPBE": -0.33}, {"member": "Sc", "RPBE": -0.18, "BEEF-vdW": -0.18, "r²SCAN+rVV10": -0.2}, {"member": "Ni", "rev-vdW-DF2": -0.09, "RPBE": -0.07, "BEEF-vdW": -0.09, "r²SCAN+rVV10": -0.07}, {"member": "Cu", "rev-vdW-DF2": 0.02, "RPBE": 0.03, "BEEF-vdW": 0.01, "r²SCAN+rVV10": 0.07}, {"member": "Zn", "rev-vdW-DF2": -0.06, "RPBE": -0.04, "BEEF-vdW": -0.07, "r²SCAN+rVV10": 0.02}, {"member": "Ga", "r²SCAN+rVV10": -0.14}, {"member": "Ge", "BEEF-vdW": -0.36}, {"member": "As", "RPBE": -0.44, "BEEF-vdW": -0.5}, {"member": "Zr", "rev-vdW-DF2": -0.08, "RPBE": -0.08, "BEEF-vdW": -0.09, "r²SCAN+rVV10": -0.09}, {"member": "Mo", "rev-vdW-DF2": 0.05, "RPBE": 0.02, "BEEF-vdW": 0.03, "r²SCAN+rVV10": 0.06}, {"member": "Ru", "rev-vdW-DF2": -0.44, "RPBE": -0.45, "BEEF-vdW": -0.46}, {"member": "Pd", "RPBE": -0.2}, {"member": "Ag", "BEEF-vdW": -0.24, "r²SCAN+rVV10": -0.15}, {"member": "In"}, {"member": "Sn", "r²SCAN+rVV10": -0.78}, {"member": "Sb", "BEEF-vdW": -1.0}, {"member": "I", "note": "At 1.3 Å the guest lies 1.9 Å off the site, beside or over the vacancy, rather than in it. The state at 1.3 Å isn't the lowest that was found. A structure with the guest over 2.4 Å from the site lies 0.28 eV lower, in rev-vdW-DF2 on the structures' mesh, and such structures weren't sought for themselves.", "rev-vdW-DF2": -2.13, "RPBE": -2.21, "BEEF-vdW": -2.24, "r²SCAN+rVV10": -2.16}, {"member": "Hf", "rev-vdW-DF2": -0.09, "BEEF-vdW": -0.1, "r²SCAN+rVV10": -0.1}, {"member": "Ta", "rev-vdW-DF2": 0.09, "RPBE": 0.07, "BEEF-vdW": 0.07, "r²SCAN+rVV10": 0.1}, {"member": "W", "rev-vdW-DF2": 0.06, "RPBE": 0.02, "BEEF-vdW": 0.04, "r²SCAN+rVV10": 0.07}, {"member": "Ir"}, {"member": "Pt", "rev-vdW-DF2": -0.36, "RPBE": -0.36}]}]}